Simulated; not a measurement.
{"formula": "Cs3Na2PuBr9", "space_group": "P-3m1", "property": "relaxed structure and formation energy", "method": {"name": "r²SCAN+rVV10", "program": "dft", "known_error": "On compounds of Pa to Cm in our tests, with or without rVV10, it missed over 50 measured formation enthalpies by 0.07 to 0.08 eV per atom and 147 volumes by 2.2% on average."}, "notes": ["A learned potential took the relaxation's first steps, and DFT finished it. No distortion of lower symmetry was looked for, except any that an order of spins or orbitals brings, so the crystal may be unstable against one.", "The values with spin–orbit coupling rest on a further run, with no atom moved and the spins started along c. All the others leave it out. With Pa to Cm we haven't tested the coupling's effect on the formation energy against measurement, and it can differ much between functionals and between programs.", "The hull is built from a list of measured and predicted phases of these elements, in the same method. Most of those were relaxed by a learned potential and then loosely by DFT, which in a few left the potential's cell as it was.", "In our tests the cohesive energies of Th to Cm missed by up to 1 eV per atom.", "The density takes Pu's mass number as 244.", "A label such as Cs1 counts that element's sites, in the structure's order.", "The formation energy is relative to bcc Cs, bcc Na, distorted δ-Pu (not its usual form, antiferromagnetic in r²SCAN+rVV10, unlike the real metal) and solid Br₂.", "Our list of phases has no other structure of this formula, so none was compared.", "A partly filled 5f shell has several states in r²SCAN, and a calculation can end in one that is up to 0.1 eV per atom above the lowest, with another gap and another ranking of the magnetic orders.", "The moments on plutonium are the spins alone, without the orbital moment, which opposes the spin and is usually as large or larger. The real moments on plutonium, and their order, may be quite different, or they may vanish.", "Plutonium has no stable isotope, so this crystal is radioactive.", "Its gap is called direct or indirect in the zone of the magnetic cell, which is twice as large as the crystal's primitive cell and folds its bands. r²SCAN puts the filled 5f levels of plutonium too high and the empty ones too low, so the real gap may be much wider than r²SCAN's, as it was by 1.5 to 2 eV in our tests of three dioxides.", "Its two gaps alone don't show whether spin–orbit coupling has inverted the bands.", "r²SCAN+rVV10 can choose the wrong magnetic order, or give one to a crystal that really has none."], "caution": "Some of these results are doubtful; see the notes after them.", "values": {"formation_energy_eV_per_atom": -1.852, "energy_above_hull_meV_per_atom": 46, "cohesive_energy_eV_per_atom": 3.29, "band_gap_eV": 0.14, "gap_is_direct": true, "least_direct_gap_eV": 0.14, "density_g_per_cm3": 4.34, "volume_Å3_per_atom": 35.92, "magnetic_order": "antiferromagnetic", "kind_of_order_is_decided_in_this_method": false, "net_moment_μB_per_formula_unit": 0.0, "formation_energy_with_spin_orbit_eV_per_atom": -1.859, "band_gap_with_spin_orbit_eV": 0.19, "dimensions_of_bonding": 3, "is_polar": false, "nearest_neighbours_Å": {"Na–Br": 2.74, "Pu–Br": 2.75, "Cs–Br": 3.63}, "neighbours": {"Cs1": "12 Br (6 at 3.96 and 6 at 4.03 Å) [CsBr₁₂ cuboctahedron]", "Cs2": "12 Br (3 at 3.63, 6 at 4.00 and 3 at 4.41 Å) and 1 Na at 4.31 Å [CsBr₁₂ cuboctahedron]", "Na": "6 Br (3 at 2.74 and 3 at 2.98 Å) [NaBr₆ octahedron, angles 86 to 93°]", "Pu": "6 Br at 2.75 Å [PuBr₆ octahedron]", "Br1": "2 Na at 2.74 Å (180° apart) and 4 Cs (2 at 3.63 and 2 at 3.96 Å)", "Br2": "1 Pu at 2.75 Å, 1 Na at 2.98 Å and 4 Cs (2 at 4.00, 1 at 4.03 and 1 at 4.41 Å)"}, "lowest_mixture_of_other_formulas": [{"formula": "Cs2PuBr6", "space_group": "Fm-3m", "share_of_atoms": 0.6, "formation_energy_eV_per_atom": -1.905, "structure_is_by_analogy": true}, {"formula": "NaBr", "space_group": "Fm-3m", "share_of_atoms": 0.267, "formation_energy_eV_per_atom": -1.8, "structure_is_from": "the Materials Project"}, {"formula": "CsBr", "space_group": "Pm-3m", "share_of_atoms": 0.133, "formation_energy_eV_per_atom": -2.06, "structure_is_from": "the Materials Project"}], "energy_above_that_mixture_meV_per_atom": 46}, "structure": {"cell": {"a": 7.929, "c": 9.895}, "sites": [["Cs", "1a", 0, 0, 0], ["Cs", "2d", "1/3", "2/3", 0.2844], ["Na", "2d", "1/3", "2/3", 0.8484], ["Pu", "1b", 0, 0, 0.5], ["Br", "3e", 0.5, 0, 0], ["Br", "6i", 0.1628, 0.8372, 0.6617]], "relaxed_in": "r²SCAN+rVV10", "before_relaxation": {"source": "a calculated one from the Alexandria database", "space_group": "P-3m1", "cell": {"a": 8.227, "c": 10.123}, "sites": [["Cs", "1a", 0, 0, 0], ["Cs", "2d", "1/3", "2/3", 0.2753], ["Na", "2d", "1/3", "2/3", 0.8523], ["Pu", "1b", 0, 0, 0.5], ["Br", "3e", 0.5, 0, 0], ["Br", "6i", 0.1588, 0.8412, 0.657]]}}, "notes_on_the_results": {"notes": ["Through its 6 Br, Na shares corners with 3 Na (Na–Br–Na 180°) and 3 Pu. Through its 6 Br, Pu shares corners with 6 Na. That count leaves out Cs.", "The magnetic order is undecided, since the lowest states are too close to rank with confidence. The spins lie 7.9 Å or more apart and hardly couple, so they would be paramagnetic at all but the lowest temperatures."]}, "run_times": {"relaxation_and_ground_state": ["The learned potential PET-OMat, first guess at the structure, which DFT may not use (15 atoms): 7 s on 4 vCPUs (Intel Xeon).", "r²SCAN+rVV10 single point, 2 runs (15 atoms, spin-polarised): 85 s (36 k-points, light settings) and 3.0 min (18 k-points) on 4 vCPUs (Intel Xeon).", "r²SCAN+rVV10 single point, 5 runs (spin-polarised): from 25 s (15 atoms, 4×4×4 k-mesh, light settings) to 1.8 min (30 atoms, 32 k-points, light settings) on 16 vCPUs (Intel Xeon), summing to 4.9 min.", "r²SCAN+rVV10 relaxation, 4 runs (spin-polarised): from 75 s (15 atoms, 144 k-points, 2 steps) to 5.1 min (30 atoms, 72 k-points, 2 steps) on 16 vCPUs (Intel Xeon), summing to 11 min.", "r²SCAN+rVV10 single point with band energies, 3 runs (30 atoms, spin-polarised): from 2.1 min (16 k-points, bands at 9 k-points) to 6.1 min (72 k-points, bands at 64 k-points) on 16 vCPUs, summing to 12 min.", "r²SCAN+rVV10+SOC single point with band energies, 2 runs (30 atoms, 16 k-points): 13 min (bands at 9 k-points) and 1.7 h (with a search for the band edges over many further k-points) on 16 vCPUs (Intel Xeon).", "Together these used 38 vCPU-hours."]}}